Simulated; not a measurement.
{"formula": "LuAl2", "space_group": "Fd-3m", "property": "formation and cohesive energy", "units": {"formation energy": "eV per atom", "cohesive energy": "eV per atom"}, "notes": ["These energies are for 0 K, without zero-point motion, and without spin–orbit coupling unless their method names it.", "The starting structure is a calculated one from the Materials Project, with 6 atoms in the primitive cell.", "A method without structure_from relaxed the crystal itself. Its time sums all of its runs on this crystal, with any search of magnetic orders. A method with structure_from starts from that ground state, whose runs its time leaves out, and so does one with relaxed_again_from, which then relaxes the crystal by its own method. Runs on elements and free atoms, which many crystals share, are mostly left out too. Machines differ, so like runs' times can differ severalfold. K-points are counted before symmetry."], "calculated": {"learned potentials": [{"method": "MACE-MPA-0 (a learned potential that was trained on PBE), at its own relaxed structure and not DFT's", "program": "UPET 0.3.1; MACE 0.3.16; ASE 3.30", "values": {"formation energy": -0.488}, "vCPU_hours": 0.34, "longest_run": "The learned potentials MACE-MPA-0, PET-MAD, PET-OMat and PET-OMATPES, relaxation in each (32 atoms): 47 s on 4 vCPUs (AMD EPYC)", "time_is_shared_with": ["PET-MAD", "PET-OMATPES", "PET-OMat"]}, {"method": "PET-MAD (a learned potential that was trained on r²SCAN), at its own relaxed structure and not DFT's", "program": "UPET 0.3.1; MACE 0.3.16; ASE 3.30", "values": {"formation energy": -0.513}, "vCPU_hours": 0.34, "longest_run": "The learned potentials MACE-MPA-0, PET-MAD, PET-OMat and PET-OMATPES, relaxation in each (32 atoms): 47 s on 4 vCPUs (AMD EPYC)", "time_is_shared_with": ["PET-OMATPES", "PET-OMat", "MACE-MPA-0"]}, {"method": "PET-OMat (a learned potential that was trained on PBE), at its own relaxed structure and not DFT's", "program": "UPET 0.3.1; MACE 0.3.16; ASE 3.30", "values": {"formation energy": -0.487}, "vCPU_hours": 0.34, "longest_run": "The learned potentials MACE-MPA-0, PET-MAD, PET-OMat and PET-OMATPES, relaxation in each (32 atoms): 47 s on 4 vCPUs (AMD EPYC)", "time_is_shared_with": ["PET-MAD", "PET-OMATPES", "MACE-MPA-0"]}, {"method": "PET-OMATPES (a learned potential that was trained on r²SCAN), at its own relaxed structure and not DFT's", "program": "UPET 0.3.1; MACE 0.3.16; ASE 3.30", "values": {"formation energy": -0.534}, "vCPU_hours": 0.34, "longest_run": "The learned potentials MACE-MPA-0, PET-MAD, PET-OMat and PET-OMATPES, relaxation in each (32 atoms): 47 s on 4 vCPUs (AMD EPYC)", "time_is_shared_with": ["PET-MAD", "PET-OMat", "MACE-MPA-0"]}], "the local density approximation": [{"method": "LDA", "program": "our DFT code", "notes": ["Its PAW files were made for PBE, and in tests two programs' LDA formation energies typically differed by 0.01 eV per atom, and by 0.02 in oxides."], "values": {"formation energy": -0.503}, "vCPU_hours": 0.11, "longest_run": "Our DFT code, LDA single point (12 atoms, 256 k-points, spin-polarised, light settings): 13 s on 4 vCPUs (Intel Xeon)"}], "GGAs": [{"method": "AM05", "program": "VASP 6.6.1", "values": {"formation energy": -0.491}}, {"method": "BLYP", "program": "our DFT code", "values": {"formation energy": -0.465}, "vCPU_hours": 0.1, "longest_run": "Our DFT code, BLYP single point (12 atoms, 256 k-points, spin-polarised, light settings): 13 s on 4 vCPUs (Intel Xeon)"}, {"method": "PBE", "program": "VASP 6.6.1", "values": {"formation energy": -0.482}}, {"method": "PBE", "program": "our DFT code", "values": {"formation energy": -0.481}, "vCPU_hours": 0.08, "longest_run": "Our DFT code, PBE single point (12 atoms, 216 k-points, spin-polarised, light settings): 10 s on 4 vCPUs (AMD EPYC)"}, {"method": "PBEsol", "program": "our DFT code", "values": {"formation energy": -0.493}, "vCPU_hours": 0.097, "longest_run": "Our DFT code, PBEsol single point (12 atoms, 216 k-points, spin-polarised, light settings): 12 s on 4 vCPUs (AMD EPYC)"}, {"method": "PBEsol", "program": "VASP 6.6.1", "values": {"formation energy": -0.493}}, {"method": "revPBE", "program": "our DFT code", "values": {"formation energy": -0.474}, "vCPU_hours": 0.1, "longest_run": "Our DFT code, revPBE single point (12 atoms, 216 k-points, spin-polarised, light settings): 12 s on 4 vCPUs (AMD EPYC)"}, {"method": "RPBE", "program": "our DFT code", "values": {"formation energy": -0.471}, "vCPU_hours": 0.099, "longest_run": "Our DFT code, RPBE single point (12 atoms, 256 k-points, spin-polarised, light settings): 14 s on 4 vCPUs (Intel Xeon)"}], "GGAs with dispersion forces": [{"method": "BEEF-vdW", "program": "VASP 6.6.1", "values": {"formation energy": -0.48}}, {"method": "optB86b-vdW", "program": "VASP 6.6.1", "values": {"formation energy": -0.495}}, {"method": "optB88-vdW", "program": "VASP 6.6.1", "values": {"formation energy": -0.493}}, {"method": "PBE+D3", "program": "our DFT code", "values": {"formation energy": -0.5}, "vCPU_hours": 0.09, "longest_run": "Our DFT code, PBE+D3 single point (12 atoms, 216 k-points, spin-polarised, light settings): 10 s on 4 vCPUs (AMD EPYC)"}, {"method": "rev-vdW-DF2", "program": "VASP 6.6.1", "values": {"formation energy": -0.488}}, {"method": "revPBE+D3", "program": "our DFT code", "values": {"formation energy": -0.503}, "vCPU_hours": 0.11, "longest_run": "Our DFT code, revPBE+D3 single point (12 atoms, 256 k-points, spin-polarised, light settings): 15 s on 4 vCPUs (Intel Xeon)"}, {"method": "rVV10", "program": "VASP 6.6.1", "values": {"formation energy": -0.478}}, {"method": "vdW-DF-cx", "program": "VASP 6.6.1", "values": {"formation energy": -0.496}}, {"method": "vdW-DF2", "program": "VASP 6.6.1", "values": {"formation energy": -0.459}}, {"method": "vdW-DF3-opt2", "program": "VASP 6.6.1", "values": {"formation energy": -0.488}}, {"method": "BEEF-vdW, with its ensemble's spread", "program": "VASP 6.6.1", "relaxed_again_from": "r²SCAN", "uncertainty_of_the_calculation": {"formation energy": 0.01}, "values": {"formation energy": -0.48}}], "meta-GGAs": [{"method": "LAK", "program": "VASP 6.6.1", "notes": ["Its formation energy is from hcp Lu (space group P6_3/mmc, ferromagnetic in LAK, unlike the real metal) and fcc Al (space group Fm-3m)."], "values": {"formation energy": -0.531}}, {"method": "MS2", "program": "VASP 6.6.1", "values": {"formation energy": -0.505}}, {"method": "OFR2", "program": "VASP 6.6.1", "notes": ["In our tests this functional took one or more elements, which it isn't run on, to energies that seem too low by over 0.1 eV per atom. A compound could do the same."], "values": {"formation energy": -0.526}}, {"method": "r²SCAN", "program": "our DFT code", "notes": ["Its formation energy is from hcp Lu (space group P6_3/mmc, ferromagnetic in r²SCAN, unlike the real metal; the moments lower it by about 25 meV per atom) and fcc Al (space group Fm-3m)."], "values": {"formation energy": -0.543, "cohesive energy": 4.38}, "vCPU_hours": 0.18, "longest_run": "Our DFT code, r²SCAN single point (12 atoms, 216 k-points, spin-polarised, light settings): 10 s on 16 vCPUs (AMD EPYC)"}, {"method": "r²SCAN", "program": "VASP 6.6.1", "notes": ["Its formation energy is from hcp Lu (space group P6_3/mmc, ferromagnetic in r²SCAN, unlike the real metal; the moments lower it by about 25 meV per atom) and fcc Al (space group Fm-3m)."], "values": {"formation energy": -0.537, "cohesive energy": 4.37}}, {"method": "r²SCAN", "program": "ABINIT 10.8.3", "values": {"formation energy": -0.55}}, {"method": "r²SCAN+D3", "program": "our DFT code", "notes": ["Its formation energy is from hcp Lu (space group P6_3/mmc, ferromagnetic in r²SCAN+D3, unlike the real metal; the moments lower it by about 25 meV per atom) and fcc Al (space group Fm-3m)."], "values": {"formation energy": -0.551}, "vCPU_hours": 0.16, "longest_run": "Our DFT code, r²SCAN+D3 single point (6 atoms, 7×7×7 k-mesh, spin-polarised, light settings): 8 s on 4 vCPUs (Intel Xeon)"}, {"method": "r²SCAN+D4", "program": "our DFT code", "notes": ["Its formation energy is from hcp Lu (space group P6_3/mmc, ferromagnetic in r²SCAN+D4, unlike the real metal; the moments lower it by about 25 meV per atom) and fcc Al (space group Fm-3m)."], "values": {"formation energy": -0.544}, "vCPU_hours": 0.16, "longest_run": "Our DFT code, r²SCAN+D4 single point (12 atoms, 256 k-points, spin-polarised, light settings): 9 s on 16 vCPUs (Intel Xeon)"}, {"method": "r²SCAN+rVV10", "program": "our DFT code", "notes": ["Its formation energy is from hcp Lu (space group P6_3/mmc, ferromagnetic in r²SCAN+rVV10, unlike the real metal; the moments lower it by about 25 meV per atom) and fcc Al (space group Fm-3m)."], "values": {"formation energy": -0.549, "cohesive energy": 4.57}, "vCPU_hours": 0.14, "longest_run": "Our DFT code, r²SCAN+rVV10 single point (6 atoms, 5×5×5 k-mesh, spin-polarised): 8 s on 4 vCPUs (AMD EPYC)"}, {"method": "SCAN", "program": "VASP 6.6.1", "notes": ["Its formation energy is from hcp Lu (space group P6_3/mmc, ferromagnetic in SCAN, unlike the real metal) and fcc Al (space group Fm-3m)."], "values": {"formation energy": -0.512}}], "hybrid functionals": [{"method": "B3LYP", "program": "our DFT code", "notes": ["Its formation energy is from hcp Lu (space group P6_3/mmc, ferromagnetic in the lowest state that our search found in B3LYP, unlike the real metal) and fcc Al (space group Fm-3m)."], "values": {"formation energy": -0.535}, "vCPU_hours": 0.51, "longest_run": "Our DFT code, B3LYP relaxation (6 atoms, 5×5×5 k-mesh, 4 steps): 72 s on 16 vCPUs (Intel Xeon)"}, {"method": "HSE06", "program": "our DFT code", "notes": ["Its formation energy is from hcp Lu (space group P6_3/mmc, ferromagnetic in the lowest state that our search found in HSE06, unlike the real metal; the moments lower it by about 45 meV per atom) and fcc Al (space group Fm-3m)."], "values": {"formation energy": -0.526}, "vCPU_hours": 0.39, "longest_run": "Our DFT code, HSE06 relaxation (6 atoms, 5×5×5 k-mesh, 4 steps): 47 s on 16 vCPUs (AMD EPYC)"}, {"method": "HSE06", "program": "VASP 6.6.1", "notes": ["Its formation energy is from hcp Lu (space group P6_3/mmc, ferromagnetic in the lowest state that our search found in HSE06, unlike the real metal; the moments lower it by about 45 meV per atom) and fcc Al (space group Fm-3m)."], "values": {"formation energy": -0.53}}, {"method": "HSE06+D3", "program": "our DFT code", "notes": ["Its formation energy is from hcp Lu (space group P6_3/mmc, ferromagnetic in the lowest state that our search found in HSE06+D3, unlike the real metal; the moments lower it by about 45 meV per atom) and fcc Al (space group Fm-3m)."], "values": {"formation energy": -0.562}, "vCPU_hours": 0.39, "longest_run": "Our DFT code, HSE06+D3 relaxation (6 atoms, 5×5×5 k-mesh, 4 steps): 56 s on 16 vCPUs (Intel Xeon)"}, {"method": "HSEsol", "program": "our DFT code", "notes": ["Its formation energy is from hcp Lu (space group P6_3/mmc, ferromagnetic in the lowest state that our search found in HSEsol, unlike the real metal) and fcc Al (space group Fm-3m)."], "values": {"formation energy": -0.543}, "vCPU_hours": 0.44, "longest_run": "Our DFT code, HSEsol relaxation (6 atoms, 5×5×5 k-mesh, 4 steps): 57 s on 16 vCPUs (AMD EPYC)"}, {"method": "PBE0", "program": "our DFT code", "notes": ["Its formation energy is from hcp Lu (space group P6_3/mmc, ferromagnetic in the lowest state that our search found in PBE0, unlike the real metal) and fcc Al (space group Fm-3m)."], "values": {"formation energy": -0.54}, "vCPU_hours": 0.38, "longest_run": "Our DFT code, PBE0 relaxation (6 atoms, 5×5×5 k-mesh, 4 steps): 44 s on 16 vCPUs (Intel Xeon)"}, {"method": "r²SCAN0", "program": "our DFT code", "notes": ["Its formation energy is from hcp Lu (space group P6_3/mmc, ferromagnetic in the lowest state that our search found in r²SCAN0, unlike the real metal) and fcc Al (space group Fm-3m)."], "values": {"formation energy": -0.561}, "vCPU_hours": 0.32, "longest_run": "Our DFT code, r²SCAN0 relaxation (6 atoms, 5×5×5 k-mesh, 4 steps): 31 s on 16 vCPUs (AMD EPYC)"}, {"method": "r²SCANh", "program": "our DFT code", "values": {"formation energy": -0.552}, "vCPU_hours": 0.29, "longest_run": "Our DFT code, r²SCANh relaxation (6 atoms, 5×5×5 k-mesh, 3 steps): 24 s on 16 vCPUs (AMD EPYC)", "notes_on_the_results": {"notes": ["Its formation energy is from hcp Lu (space group P6_3/mmc, ferromagnetic in the lowest state that our search found in r²SCANh, unlike the real metal) and fcc Al (space group Fm-3m)."]}}], "the RPA": [{"method": "RPA", "program": "VASP 6.6.1", "structure_from": "r²SCAN", "uncertainty_of_the_calculation": {"formation energy": 0.14, "cohesive energy": 0.17}, "notes": ["The RPA's orbitals, r²SCAN's and not PBEsol's, were chosen here partly because they matched measured energies and volumes slightly better, in tests that may have included this crystal."], "values": {"formation energy": -0.48, "cohesive energy": 3.98}}]}, "without_a_value": [{"methods": ["revTPSS in VASP"], "why": "Our set-up doesn't run it."}, {"methods": ["r²SCAN-L in VASP"], "why": "Our set-up doesn't run it."}, {"methods": ["AFQMC on cohesion, on r²SCAN in our DFT code"], "why": "Our set-up doesn't run it: This set-up of AFQMC has no energy for a free atom of Lu."}, {"methods": ["diffusion Monte Carlo on cohesion, on r²SCAN in our DFT code"], "why": "Our set-up doesn't run it: This tool has no energy for a free atom of Lu."}]}